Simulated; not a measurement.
{"formula": "NbSiAs", "space_group": "P4/nmm", "property": "Seebeck coefficient against doping and temperature", "of": {"carriers": "holes"}, "method": {"name": "Boltzmann equation at a constant relaxation time, on HSE06's bands with spin–orbit coupling, as our own script fitted them to its levels and r²SCAN's", "program": "The DFT code and BoltzTraP2 26.3.1", "known_error": "In our tests on five undoped semimetals at 300 K, it had the wrong sign in two, and missed the measured coefficients by 8 to 79 μV/K, while it gave another, Fe₂VAl, a false gap of about 1 eV. In later tests with the DFT code on ScAs and WSi₂, whose bands overlap by over 1 eV, it had the right signs, and missed their small coefficients by up to 7 μV/K. Our only test on a doped crystal whose bands overlap by over 0.1 eV in r²SCAN was Cu₃SbSe₄, which is really a semiconductor, and there it missed measured coefficients by up to 370 μV/K."}, "notes": ["Each mass is that of one parabolic band with as many holes and the same conductivity or Seebeck coefficient. Those are of the holes alone, and count the undoped crystal's own among them.", "The values without an axis are for grains of all orientations side by side.", "While one sign of carrier conducts, the coefficient depends on how the relaxation time changes with energy, and not on its length. The second set of values has scattering in proportion to the density of states, which in doped crystals missed measurements by more, nearly always falling short, and sometimes had the wrong sign. Among undoped semimetals it had the measured sign in CoSi, NbP, NbAs, TaAs and ScAs, but on r²SCAN's bands not in Fe₂VAl.", "Doping only moves the Fermi level in the static crystal's bands, which is crude at 10²¹ per cm³. Phonon drag and polarons are left out, and whether the crystal can be so doped or so heated isn't calculated."], "caution": "Some of these results are doubtful; see the notes after them.", "structure": {"origin_choice": 2, "cell": {"a": 3.503, "c": 7.922}, "sites": [["Nb", "2c", 0.25, 0.25, 0.2542], ["Si", "2a", 0.75, 0.25, 0], ["As", "2c", 0.25, 0.25, 0.6134]], "relaxed_in": "r²SCAN", "starting_structure": "a measured one from the Crystallography Open Database"}, "values": {"net_doping_per_cm3": [1e+18, 1e+19, 1e+20, 1e+21], "seebeck_coefficient_microvolt_per_K": {"300 K": [2, 3, 7, 13], "600 K": [-10, -9, -5, 15], "900 K": [-16, -15, -13, 10]}, "seebeck_coefficient_with_scattering_by_density_of_states_microvolt_per_K": {"300 K": [-9, -9, -11, -8], "600 K": [-13, -13, -14, -12], "900 K": [-17, -17, -16, -10]}, "seebeck_coefficient_by_axis_microvolt_per_K": {"a": {"300 K": [10, 10, 13, 15], "600 K": [2, 2, 6, 23], "900 K": [-2, -2, 1, 23]}, "c": {"300 K": [-18, -17, -12, 8], "600 K": [-40, -39, -36, -11], "900 K": [-50, -50, -48, -30]}}, "conductivity_over_relaxation_time_1e18_per_ohm_m_s": {"300 K": [84, 84, 85, 100], "600 K": [95, 95, 94, 100], "900 K": [100, 100, 100, 110]}, "conductivity_over_relaxation_time_by_axis_1e18_per_ohm_m_s": {"a": {"300 K": [92, 92, 94, 120], "600 K": [100, 100, 100, 120], "900 K": [110, 110, 110, 120]}, "c": {"300 K": [67, 67, 66, 71], "600 K": [79, 79, 77, 70], "900 K": [88, 88, 86, 74]}}, "undoped_seebeck_coefficient_microvolt_per_K": {"300 K": 2, "600 K": -10, "900 K": -16}, "undoped_seebeck_coefficient_with_scattering_by_density_of_states_microvolt_per_K": {"300 K": -9, "600 K": -13, "900 K": -17}, "undoped_seebeck_coefficient_by_axis_microvolt_per_K": {"a": {"300 K": 10, "600 K": 2, "900 K": -2}, "c": {"300 K": -18, "600 K": -40, "900 K": -50}}, "undoped_conductivity_over_relaxation_time_1e18_per_ohm_m_s": {"300 K": 84, "600 K": 95, "900 K": 110}, "undoped_conductivity_over_relaxation_time_by_axis_1e18_per_ohm_m_s": {"a": {"300 K": 92, "600 K": 100, "900 K": 110}, "c": {"300 K": 67, "600 K": 79, "900 K": 88}}, "undoped_carriers_of_each_sign_per_cm3": {"300 K": 3.6e+20, "600 K": 4.8e+20, "900 K": 6.4e+20}, "fermi_level_below_the_valence_band_top_eV": {"300 K": [0.4, 0.4, 0.41, 0.51], "600 K": [0.4, 0.4, 0.41, 0.5], "900 K": [0.4, 0.4, 0.41, 0.5]}, "conductivity_mass_in_electron_masses": {"300 K": [0.28, 0.28, 0.29, 0.43], "600 K": [0.35, 0.35, 0.36, 0.48], "900 K": [0.44, 0.44, 0.44, 0.54]}, "seebeck_mass_in_electron_masses": {"300 K": [1.2, 1.2, 1.2, 1.2], "600 K": [1.2, 1.2, 1.2, 1.2], "900 K": [1.2, 1.2, 1.2, 1.2]}, "highest_power_factor_over_relaxation_time_1e10_W_per_m_K2_s": {"300 K": 2.2, "600 K": 2.2, "900 K": 1.2}, "doping_at_that_power_factor_per_cm3": {"300 K": 7e+20, "600 K": 1e+21, "900 K": 1e+21}, "seebeck_coefficient_at_that_power_factor_microvolt_per_K": {"300 K": 15, "600 K": 15, "900 K": 10}, "overlap_of_these_bands_eV": 0.81}, "ground_state": {"method": "r²SCAN", "program": "dft", "energy_above_hull_meV_per_atom": 0, "magnetic_order": "none"}, "notes_on_the_results": {"notes": ["The bands are r²SCAN's, corrected by a fit to HSE06's own levels at 100 k-points. Near the edges the fit misses a point that is left out of it by about 14 meV, on average.", "The bands have an overlap of 0.81 eV, against an overlap of 0.78 eV in r²SCAN with spin–orbit coupling. A narrow gap or an overlap can change much with the method, and these results with it.", "Within 0.3 eV of their top, the valence bands have maxima at Z (one valley), at a point near k = (0.16, 0, 0.5) (4 valleys, 0.27 eV lower) and at Z (one valley, 0.28 eV lower). Here k is in the reciprocal axes of the conventional cell. Valleys with a barrier of under 15 meV between them count as one.", "BoltzTraP2 interpolated the bands from 678 k-points that symmetry leaves distinct, and misses further points in and around the overlap by about 4 meV.", "If the real crystal has a gap, even HSE06 may leave it too narrow or closed, since the structure was relaxed without one, which can move the bonds that set it.", "The undoped crystal's own electrons and holes change the coefficient by 10 μV/K or more up to 10²¹ per cm³ at 300 K, up to 10²¹ at 600 K and up to 10²¹ at 900 K, and the second set's often at heavier doping and lower temperature too. Those values, of which some even have their sign reversed, hang on the overlap, and on giving electrons and holes the same relaxation time.", "The undoped values hang on the overlap, and the coefficient above all on the assumption that electrons and holes have the same relaxation time. At 300 K the two sets disagree even in its sign, so the bands alone don't settle it.", "The highest power factor is sought among the dopings of 10¹⁷ to 10²¹ per cm³ that give the coefficient the carriers' own sign, and leave the Fermi level within 0.5 eV of the overlap. At 600 and 900 K it is still rising at one of those limits. At 300, 600 and 900 K its coefficient is under 100 μV/K in size, so the carriers' own conduction of heat would leave a poor thermoelectric."]}, "run_times": {"this_property": ["r²SCAN+SOC single point with band energies, 10 runs (6 atoms, 576 k-points): from 6 s (bands at 4 k-points) to 19 s (bands at 146 k-points) on 16 vCPUs (AMD EPYC), summing to 2.1 min.", "Gaussian-process model of a hybrid's correction to the bands, 5 runs: 2 to 3 s each on 4 vCPUs (AMD EPYC), summing to 13 s.", "HSE06+SOC single point with band energies, 4 runs (6 atoms, 64 k-points, light settings): from 4.4 min to 5.9 min (both of those: bands at 20 k-points) on 16 vCPUs (AMD EPYC), summing to 21 min.", "BoltzTraP2, band interpolation and Boltzmann transport (6 atoms, 9 bands, 678 irreducible k-points): 29 s on 4 vCPUs (AMD EPYC).", "BoltzTraP2, band interpolation and search for valleys (6 atoms, 9 bands, 678 irreducible k-points): 24 s on 4 vCPUs (AMD EPYC).", "Together these used 6.2 vCPU-hours."]}}